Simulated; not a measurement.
{"formula": "Cs3NbPo4", "space_group": "I-43m", "property": "spin–orbit splittings at the band edges", "method": {"name": "r²SCAN with spin–orbit coupling", "program": "dft", "known_error": "In our tests on 11 semiconductors with no atom heavier than tellurium, r²SCAN's split-off energies were typically 5% under the measured ones (in Carrier and Wei, arXiv:cond-mat/0403409), while its gaps are usually too narrow, and its spin splittings have had only one test against measurement (Sakano et al., arXiv:1205.3005)."}, "notes": ["The bands, and so the gap, were made self-consistent with spin–orbit coupling, with no atom moved.", "Coordinates of k are in the reciprocal axes of the conventional cell.", "The remaining notes are on the crystal's structure and ground state.", "Nearly all the compounds of Po from which the hull is built are copies of like elements' compounds, so a missing competing phase is likelier than usual.", "Without spin–orbit coupling, the gap in r²SCAN+rVV10 of a compound of Pb, Bi or Po can be far wider than the real one, as it is in PbTe and Bi₂Te₃.", "With spin–orbit coupling a gap in r²SCAN+rVV10 is usually too narrow, so it needn't be nearer the real one than the gap without."], "structure": {"cell": {"a": 9.22}, "sites": [["Cs", "6b", 0, 0.5, 0.5], ["Nb", "2a", 0, 0, 0], ["Po", "8c", 0.1699, 0.1699, 0.1699]], "relaxed_in": "r²SCAN+rVV10", "starting_structure": "a guess, made by putting other elements into another crystal's structure, with its cell estimated from like compounds, by learned potentials and a fit to DFT's volumes"}, "values": {"r²SCAN_gap_without_the_coupling_eV": 1.32, "r²SCAN_gap_with_the_coupling_eV": 0.88, "valence_top_at": "near k = (0.97, 0.03, 0.02)", "conduction_bottom_at": "near k = (0.97, 0.03, 0.02)", "valence_spin_splitting_meV": 10, "conduction_spin_splitting_meV": 6}, "ground_state": {"method": "r²SCAN+rVV10", "program": "dft", "energy_above_hull_meV_per_atom": 34, "magnetic_order": "none"}, "notes_on_the_results": {"notes": ["Without the coupling, the valence edge at H is a threefold level. With it, the second pair of levels there lies under 1 meV lower than the first, and the third 889 meV lower. The closest fit to one threefold level has a split-off energy of 889 meV. That doesn't count as a value, since without the coupling another level lies 862 meV lower, and the coupling here may be strong enough to mingle the two.", "Without the coupling, the conduction edge isn't a threefold level that lies clear of the other bands, so it gets no split-off energy.", "Spins at the valence edge: the band's two branches lie 10 meV apart. The edge lies 0.033 Å⁻¹ from H, where time reversal makes them meet, and 7.9 meV higher than the band there. At H the level is fourfold, or nearly, so no one linear coefficient describes it. In the directions that were tried, a step of 0.004 Å⁻¹ parts the two levels nearest the gap as an α of up to 0.16 eV Å would, which doesn't count.", "Spins at the conduction edge: the band's two branches lie 5.6 meV apart. The edge lies 0.025 Å⁻¹ from H, where time reversal makes them meet, and 3.0 meV lower than the band there. At H the level is fourfold, or nearly, so no one linear coefficient describes it. In the directions that were tried, a step of 0.004 Å⁻¹ parts the two levels nearest the gap as an α of up to 0.09 eV Å would, which doesn't count."]}, "run_times": {"this_property": ["r²SCAN single point, 2 runs (8 atoms): 4 s (3×3×3 k-mesh) and 7 s (5×5×5 k-mesh) on 4 vCPUs (AMD EPYC).", "r²SCAN single point with band energies, 2 runs (8 atoms, 3×3×3 k-mesh): 5 s (bands at 2 k-points) and 11 s (bands at 20 k-points) on 4 vCPUs (AMD EPYC).", "r²SCAN+SOC single point with band energies (8 atoms, 3×3×3 k-mesh, with a search for the band edges over many further k-points): 4.6 min on 16 vCPUs (Intel Xeon).", "Together these used 75 vCPU-minutes."]}}